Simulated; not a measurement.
{"material": "amorphous SiO₂/largely crystalline HfO₂ with an oxide layer of 75% Sr and 25% V", "family": "dipole layers between amorphous silica and largely crystalline hafnia", "design": {"dopant": "V", "codopant": "Sr", "share": 75}, "added_cations_1e14_per_cm2": {"Sr": 5.44, "V": 1.81}, "method": "Learned potentials made this structure. NEP89 quenched the two films, and PET-MAD relaxed them, and then, with every mass set to 25 u, melted the middle of the stack at 5000 K, held it at 3200 K for 4.5 ps, cooled it to 1400 K in 9 ps and then to 100 K, and relaxed it. r²SCAN at 500 eV (PAW, Γ point, dipole correction) then relaxed it for up to 12 steps, towards 0.12 eV/Å. Atoms tagged 0 stayed where the potentials put them, and those tagged 2 moved as one body. The undoped stacks' and crystalline oxides' values were calculated beforehand in the DFT code, with the same PAW files. A threshold shift is the vacuum step of a blank, which is the same stack with a layer of HfO₂, less this stack's.", "check_against_measurements": "This method missed its check: for six elements, differences between mean shifts were 0.32 V off, where 0.25 was allowed and predicting no change gives 0.44. That supports a large change's direction, and not its size. The other quantities are unchecked. Measured with Sr alone, in other stacks: the most negative of five caps of unknown dose (Kirsch et al., Applied Physics Letters, 2008), whose shifts were 0.25 to 0.6 V in size (Sivasubramani et al., VLSI Symposium 2007). No measured shift was compared for V.", "limits": "There is no silicon channel, gate metal or fixed charge, and the layer was put at the interface by hand. The potentials have no explicit long-range electrostatics. PET-MAD's energies favour large dipoles more than r²SCAN's do, so it probably exaggerates differences between layers. The slab's free faces can set its gap. The melt's height is fixed by an assumed volume for each oxide, which the added thickness mostly repeats.", "note": "This is one small glass. Its step scatters from glass to glass by 0.6 to 1.2 V, depending on the layer, so only the mean of many is a prediction. A state's shares are as the DFT code divides it among the atoms, and another division would give other shares.", "zero_of_the_shifts": "The blank only adds HfO₂ to HfO₂, which should shift nothing, yet its vacuum step lies 0.26 ± 0.05 V from that of the stack with no layer, for an unknown cause. So the zero of these shifts is unsure by about that much, and those from the blank were mostly more negative than the measured ones.", "threshold_shift_of_all_cells_V": {"mean": -0.966, "standard_error": 0.083, "cells": 128, "mean_from_the_stack_with_no_layer": -0.702}, "r2SCAN": {"vacuum_step_hafnia_less_silica_eV": -0.334, "slab_gap_eV": 2.814, "highest_filled_state_shares": {"O": 0.95, "Si": 0.0, "Hf": 0.04, "V": 0.0, "Sr": 0.0}, "lowest_empty_state_shares": {"O": 0.24, "Si": 0.0, "Hf": 0.03, "V": 0.72, "Sr": 0.01}, "threshold_shift_V": -0.434, "largest_force_left_eV_per_angstrom": 0.057, "dopants": {"Sr": {"effective_coordination_number": 5.78, "oxygen_bond_angstrom": 2.528, "share_of_its_oxygens_on_Si": 0.41, "share_of_its_oxygens_on_Hf": 0.52}, "V": {"effective_coordination_number": 4.09, "oxygen_bond_angstrom": 1.733, "share_of_its_oxygens_on_Si": 0.11, "share_of_its_oxygens_on_Hf": 0.56}}, "Si_O_Si_bridges": 44, "oxygens_on_one_Si": 7, "O_O_bonds": 0}, "structure_from_the_learned_potentials": {"cell_angstrom": [10.5, 10.5, 29.0], "elements": "O Si Si O O Si Si O O Si O O O O O O Si Si O O O O O Si O O O O O Si O O Si Si Si O O O O O Si O Si O O Si O Si O O O O O O Si Si Si O Si O Si O O O O O Si Si Si O O O O O Hf O O O O O Hf O Hf O Hf O O O O Hf O O O O O Hf O Hf Hf O Hf O O Hf Hf O O O O Hf O O Hf O O Hf Hf O Hf Hf O Hf Hf O O O Hf O O O O Hf O Hf O O Hf Hf O O O O O O O V V O Sr O O O O Sr O Sr O O Sr Sr O Sr O", "tags": "1000100101101101111100110000111110100111001011001001100111001011001001112222122121212212112222211222212112121122122112121111112121122112221111111111111111111111111", "positions_angstrom": [[2.005, 2.321, 13.543], [0.858, 0.258, 6.413], [0.683, 7.931, 6.066], [0.767, 7.976, 7.696], [7.145, 1.102, 14.249], [5.648, 7.048, 6.32], [1.409, 3.101, 6.478], [4.075, 6.002, 12.244], [6.904, 7.275, 5.268], [2.352, 0.707, 13.724], [8.183, 10.237, 11.244], [8.52, 2.298, 7.941], [3.734, 0.48, 14.465], [5.974, 0.694, 11.971], [2.857, 6.079, 7.785], [2.27, 10.308, 12.359], [2.447, 6.073, 11.969], [6.398, 1.918, 13.057], [10.473, 9.283, 11.969], [1.832, 8.896, 10.089], [10.346, 3.455, 6.22], [1.143, 9.414, 5.532], [10.157, 3.179, 12.877], [9.28, 9.117, 10.864], [4.306, 6.373, 5.664], [8.108, 4.556, 6.719], [7.948, 8.412, 7.352], [8.141, 2.042, 5.468], [8.65, 7.669, 11.057], [7.789, 2.677, 9.309], [7.528, 3.015, 12.473], [2.151, 5.884, 10.376], [5.132, 6.945, 11.31], [8.178, 8.204, 5.732], [6.725, 0.158, 10.606], [1.36, 10.481, 7.936], [1.685, 6.778, 5.538], [3.054, 1.556, 10.014], [6.399, 9.536, 9.41], [1.965, 7.584, 12.392], [8.206, 0.493, 6.021], [6.148, 6.028, 7.468], [8.936, 3.553, 11.877], [6.993, 0.261, 7.116], [1.729, 4.882, 12.754], [1.583, 9.02, 11.701], [1.627, 2.932, 8.066], [8.802, 3.104, 6.544], [9.902, 9.396, 9.408], [5.395, 8.51, 7.049], [6.852, 3.969, 8.97], [8.999, 2.913, 10.384], [4.532, 6.707, 9.788], [9.749, 0.4, 6.536], [2.838, 5.842, 6.191], [2.817, 2.779, 9.158], [8.07, 6.215, 10.746], [6.544, 6.068, 11.318], [6.639, 9.308, 7.785], [1.596, 1.596, 5.845], [1.051, 3.681, 13.665], [2.412, 4.269, 5.906], [5.33, 8.334, 11.999], [6.807, 1.522, 9.763], [9.667, 7.594, 5.542], [8.064, 9.692, 5.027], [3.341, 5.734, 9.273], [0.899, 9.18, 8.787], [7.376, 5.182, 8.037], [8.248, 6.024, 9.132], [8.895, 5.159, 11.662], [3.692, 4.128, 9.25], [4.546, 6.536, 22.162], [4.216, 8.285, 23.973], [3.067, 10.036, 23.547], [7.024, 4.786, 23.927], [8.224, 4.774, 19.439], [9.469, 8.288, 23.97], [7.067, 10.039, 21.967], [0.398, 2.917, 18.229], [0.403, 1.286, 22.44], [0.85, 8.474, 16.593], [5.66, 4.785, 22.448], [0.991, 8.338, 20.076], [3.07, 3.035, 23.544], [1.772, 4.791, 23.923], [3.64, 8.599, 16.347], [7.073, 6.53, 21.965], [5.376, 3.082, 18.534], [7.387, 9.888, 19.83], [4.543, 3.036, 22.154], [4.542, 10.038, 22.162], [9.794, 6.539, 22.157], [1.771, 1.286, 23.913], [9.468, 4.791, 23.973], [2.007, 10.297, 19.883], [6.131, 8.01, 16.165], [8.323, 6.536, 23.55], [5.658, 1.288, 22.452], [9.466, 1.282, 23.968], [8.322, 3.037, 23.555], [3.197, 1.172, 17.137], [1.818, 3.04, 21.961], [2.225, 10.003, 16.508], [4.657, 5.009, 18.421], [7.073, 3.036, 21.969], [3.084, 1.551, 19.796], [9.794, 3.04, 22.165], [0.54, 1.263, 20.33], [9.621, 1.325, 18.369], [9.788, 10.036, 22.152], [7.027, 8.285, 23.919], [1.61, 3.042, 19.796], [1.818, 10.033, 21.96], [1.822, 6.535, 21.96], [7.078, 3.072, 19.771], [7.296, 6.505, 19.896], [4.212, 1.29, 23.973], [4.926, 8.259, 17.948], [3.07, 6.535, 23.548], [5.828, 4.836, 20.36], [4.715, 1.075, 18.504], [1.826, 6.329, 19.772], [5.864, 1.193, 20.292], [0.644, 4.77, 20.414], [5.899, 1.484, 16.599], [0.409, 4.79, 22.446], [5.971, 8.28, 20.296], [1.775, 8.288, 23.917], [9.07, 1.247, 16.243], [0.609, 6.398, 18.242], [8.321, 10.035, 23.549], [7.024, 1.29, 23.928], [10.206, 8.378, 18.263], [0.942, 4.253, 15.139], [4.214, 4.782, 23.968], [0.407, 8.289, 22.442], [5.656, 8.287, 22.448], [7.878, 6.17, 14.974], [3.57, 9.649, 18.83], [3.486, 6.872, 18.655], [7.987, 2.642, 17.886], [0.885, 10.388, 18.183], [6.056, 9.96, 18.281], [4.185, 4.973, 16.51], [7.457, 2.049, 16.181], [7.785, 7.604, 15.818], [6.066, 6.51, 18.281], [9.418, 4.714, 17.173], [5.207, 2.862, 13.496], [8.849, 9.932, 18.329], [8.358, 1.347, 19.968], [8.579, 8.052, 19.877], [5.582, 9.496, 14.199], [8.219, 8.826, 14.746], [3.892, 2.764, 15.535], [7.425, 3.544, 15.476], [2.918, 4.525, 19.336], [6.162, 5.019, 13.853], [2.173, 6.433, 16.245], [1.254, 0.131, 14.794], [9.435, 0.197, 14.085], [8.778, 7.294, 17.222]]}, "structure_after_r2SCAN": {"cell_angstrom": [10.5, 10.5, 29.0], "elements": "O Si Si O O Si Si O O Si O O O O O O Si Si O O O O O Si O O O O O Si O O Si Si Si O O O O O Si O Si O O Si O Si O O O O O O Si Si Si O Si O Si O O O O O Si Si Si O O O O O Hf O O O O O Hf O Hf O Hf O O O O Hf O O O O O Hf O Hf Hf O Hf O O Hf Hf O O O O Hf O O Hf O O Hf Hf O Hf Hf O Hf Hf O O O Hf O O O O Hf O Hf O O Hf Hf O O O O O O O V V O Sr O O O O Sr O Sr O O Sr Sr O Sr O", "tags": "1000100101101101111100110000111110100111001011001001100111001011001001112222122121212212112222211222212112121122122112121111112121122112221111111111111111111111111", "positions_angstrom": [[1.908, 2.144, 13.445], [0.858, 0.258, 6.413], [0.683, 7.931, 6.066], [0.767, 7.976, 7.696], [7.058, 0.991, 14.078], [5.648, 7.048, 6.32], [1.409, 3.101, 6.478], [4.037, 5.882, 12.231], [6.904, 7.275, 5.268], [2.224, 0.519, 13.57], [8.165, 10.218, 11.21], [8.52, 2.298, 7.941], [3.571, 0.215, 14.338], [5.877, 0.652, 11.86], [2.857, 6.079, 7.785], [2.228, 10.193, 12.174], [2.414, 5.922, 11.959], [6.299, 1.88, 12.94], [10.436, 9.127, 11.909], [1.818, 8.747, 10.036], [10.346, 3.455, 6.22], [1.143, 9.414, 5.532], [10.084, 3.095, 12.795], [9.236, 9.071, 10.807], [4.306, 6.373, 5.664], [8.108, 4.556, 6.719], [7.948, 8.412, 7.352], [8.141, 2.042, 5.468], [8.544, 7.658, 11.001], [7.771, 2.666, 9.297], [7.44, 2.951, 12.38], [2.117, 5.69, 10.372], [5.1, 6.841, 11.313], [8.178, 8.204, 5.732], [6.702, 0.14, 10.559], [1.36, 10.481, 7.936], [1.685, 6.778, 5.538], [3.025, 1.533, 10.016], [6.387, 9.501, 9.394], [1.914, 7.438, 12.344], [8.206, 0.493, 6.021], [6.148, 6.028, 7.468], [8.849, 3.521, 11.843], [6.993, 0.261, 7.116], [1.718, 4.77, 12.828], [1.54, 8.862, 11.636], [1.627, 2.932, 8.066], [8.802, 3.104, 6.544], [9.893, 9.409, 9.381], [5.395, 8.51, 7.049], [6.852, 3.969, 8.97], [8.978, 2.873, 10.359], [4.461, 6.666, 9.799], [9.749, 0.4, 6.536], [2.838, 5.842, 6.191], [2.811, 2.757, 9.158], [8.028, 6.173, 10.724], [6.502, 5.99, 11.232], [6.639, 9.308, 7.785], [1.596, 1.596, 5.845], [0.964, 3.502, 13.603], [2.412, 4.269, 5.906], [5.264, 8.234, 11.993], [6.796, 1.487, 9.695], [9.667, 7.594, 5.542], [8.064, 9.692, 5.027], [3.319, 5.666, 9.263], [0.899, 9.18, 8.787], [7.376, 5.182, 8.037], [8.265, 6.013, 9.107], [8.888, 5.122, 11.6], [3.73, 4.077, 9.178], [4.27, 6.06, 21.846], [3.94, 7.809, 23.657], [2.791, 9.56, 23.231], [6.748, 4.31, 23.611], [7.985, 4.31, 19.217], [9.193, 7.813, 23.654], [6.791, 9.563, 21.651], [0.19, 2.446, 17.943], [0.127, 0.81, 22.125], [0.664, 8.082, 16.235], [5.384, 4.309, 22.132], [0.754, 7.874, 19.744], [2.794, 2.559, 23.229], [1.496, 4.315, 23.607], [3.5, 8.233, 16.059], [6.797, 6.054, 21.649], [5.113, 2.63, 18.205], [7.175, 9.41, 19.526], [4.267, 2.56, 21.838], [4.266, 9.563, 21.846], [9.518, 6.063, 21.841], [1.495, 0.81, 23.597], [9.192, 4.315, 23.658], [1.78, 9.829, 19.59], [5.95, 7.343, 15.736], [8.047, 6.06, 23.234], [5.382, 0.812, 22.136], [9.19, 0.806, 23.653], [8.045, 2.561, 23.239], [2.967, 0.771, 16.922], [1.542, 2.564, 21.645], [2.046, 9.615, 16.226], [4.445, 4.579, 18.162], [6.797, 2.56, 21.653], [2.856, 1.071, 19.541], [9.518, 2.564, 21.849], [0.289, 0.788, 20.005], [9.413, 0.867, 18.151], [9.511, 9.56, 21.836], [6.751, 7.81, 23.603], [1.4, 2.578, 19.495], [1.542, 9.557, 21.644], [1.546, 6.06, 21.644], [6.82, 2.609, 19.494], [7.075, 6.052, 19.608], [3.936, 0.814, 23.657], [4.719, 7.79, 17.678], [2.794, 6.059, 23.232], [5.553, 4.378, 20.034], [4.494, 0.594, 18.246], [1.577, 5.864, 19.464], [5.61, 0.736, 19.985], [0.411, 4.304, 20.088], [5.75, 1.005, 16.335], [0.132, 4.314, 22.13], [5.714, 7.811, 19.97], [1.498, 7.812, 23.601], [8.899, 0.948, 16.014], [0.409, 5.981, 17.904], [8.045, 9.559, 23.233], [6.748, 0.814, 23.612], [10.016, 7.953, 17.915], [0.776, 3.979, 15.099], [3.938, 4.306, 23.652], [0.131, 7.814, 22.126], [5.38, 7.811, 22.133], [7.883, 5.899, 14.461], [3.358, 9.188, 18.545], [3.276, 6.427, 18.395], [7.784, 2.189, 17.704], [0.686, 9.932, 17.876], [5.856, 9.47, 17.949], [4.077, 4.668, 16.202], [7.27, 1.718, 15.975], [7.664, 7.219, 15.444], [5.87, 6.062, 17.98], [9.28, 4.262, 16.944], [5.083, 2.76, 13.421], [8.643, 9.486, 18.014], [8.103, 0.848, 19.722], [8.342, 7.602, 19.565], [5.506, 9.34, 14.167], [7.996, 8.625, 14.566], [3.779, 2.4, 15.433], [7.169, 3.304, 15.465], [2.65, 4.064, 18.932], [5.698, 4.972, 14.246], [1.976, 6.052, 15.944], [1.085, -0.114, 14.556], [9.271, -0.046, 13.892], [8.584, 6.863, 16.887]]}, "run_times": ["melt and quench of 2 cells with the learned potential PET-MAD, 64 runs (163 atoms): 2,560 to 5,248 s each on 4 vCPUs (AMD EPYC, Intel Xeon).", "r²SCAN relaxation, 128 runs (163 atoms): 107 to 1,574 s each on 16 vCPUs (AMD EPYC, Intel Xeon).", "HSE06 single point, 4 runs (163 atoms): 439 to 1,027 s each on 16 vCPUs (AMD EPYC, Intel Xeon)."]}